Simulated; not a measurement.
{"formula": "SrTi(BO3)2", "space_group": "R-3", "property": "band gap under pressure", "method": {"name": "r²SCAN, from cells of slightly less and more volume with the shape and atoms relaxed, at 0 K", "program": "dft", "known_error": "In our tests of r²SCAN on nine mostly stiff crystals without moments, the gap's dE/d ln V was on average 1.0 eV from the measured one and its dE/dP 7 meV per GPa, though a soft crystal's error per GPa can be many times that."}, "notes": ["The remaining notes are on the crystal's structure and ground state.", "In a wide-gap oxide of Ti, V, Nb, Ta, Mo or W, the gap in r²SCAN is typically 0 to 15% below the measured edge of absorption, by our tests."], "structure": {"cell": {"a": 4.916, "c": 16.144}, "sites": [["Sr", "3a", 0, 0, 0], ["Ti", "3b", 0, 0, 0.5], ["B", "6c", 0, 0, 0.2352], ["O", "18f", 0.026, 0.4291, 0.9045]], "relaxed_in": "r²SCAN", "starting_structure": "a calculated one, made by putting other elements into a structure from the Materials Project or the Crystallography Open Database and relaxing it with the learned potential PET-OMat"}, "values": {"gap_slope_with_pressure_meV_per_GPa": 25.6, "gap_slope_with_log_volume_eV": -2.76, "least_direct_gap_slope_with_log_volume_eV": -2.37, "hydrostatic_bulk_modulus_GPa": 108}, "ground_state": {"method": "r²SCAN", "program": "dft", "energy_above_hull_meV_per_atom": 8, "band_gap_eV": 3.48, "magnetic_order": "none"}, "notes_on_the_results": {"notes": ["With 2% less and more volume (steps of 0.02 in ln V), and the shape and atoms relaxed, the pressure changes by +2.25 and −2.06 GPa, which is a bulk modulus of 108 GPa. Each 1% of volume changes a by 0.13% and c by 0.74%.", "The r²SCAN gap changes by +55 meV when squeezed and by −55 meV when stretched, so dE/d ln V is −2.76 eV and dE/dP is 25.6 meV per GPa.", "The least direct gap changes by +48 meV when squeezed and by −47 meV when stretched, so its dE/d ln V is −2.37 eV and its dE/dP is 21.9 meV per GPa."]}, "run_times": {"this_property": ["r²SCAN relaxation in a fixed cell, 5 runs (10 atoms, 432 k-points): from 6 s (2 steps) to 15 s (4 steps) on 16 vCPUs (AMD EPYC), summing to 50 s.", "r²SCAN single point with band energies, 3 runs (10 atoms, bands at 50 k-points): from 8 s to 12 s (both of those: 98 k-points) on 4 vCPUs (AMD EPYC), summing to 28 s.", "Together these used 15 vCPU-minutes."]}}